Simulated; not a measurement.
{"formula": "Cu2AgZn2Ga2", "space_group": "C2/m", "property": "electric field gradients and quadrupole couplings", "method": {"name": "r²SCAN", "program": "dft", "known_error": "In our tests on 74 crystals, 83 quadrupole couplings of various elements lay typically 10% from the measured ones, and within 25% four times in five, though small ones can be far off."}, "notes": ["The gradients are for atoms at rest. Vzz is the tensor's principal value of largest size. A coupling is the size of eQVzz/h, for the isotope's tabulated quadrupole moment Q (Stone, IAEA, INDC(NDS)-0833, 2021)."], "caution": "Some of these results are doubtful; see the notes after them.", "values": {"sites": {"Cu": {"Vzz_1e21_V_per_m2": -2.43, "asymmetry": 0.25, "Vzz_axis": "towards a neighbouring Zn", "isotope": "63Cu", "quadrupole_coupling_size_MHz": 12.9, "highest_NQR_line_MHz": 6.52}, "Ag": {"Vzz_1e21_V_per_m2": -4.63, "asymmetry": 0.27}, "Zn": {"Vzz_1e21_V_per_m2": -1.6, "asymmetry": 0.19, "isotope": "67Zn", "quadrupole_coupling_size_MHz": 4.73, "highest_NQR_line_MHz": 1.41}, "Ga": {"Vzz_1e21_V_per_m2": -4.36, "asymmetry": 0.25, "isotope": "69Ga", "quadrupole_coupling_size_MHz": 18.0, "highest_NQR_line_MHz": 9.11}}}, "structure": {"cell": {"a": 8.804, "b": 3.284, "c": 6.967, "beta": 91.05}, "sites": [["Cu", "4i", 0.1514, 0, 0.4318], ["Ag", "2a", 0, 0, 0], ["Zn", "4i", 0.4427, 0, 0.3201], ["Ga", "4i", 0.2751, 0, 0.8319]], "relaxed_in": "r²SCAN", "starting_structure": "a calculated one from the Alexandria database"}, "ground_state": {"method": "r²SCAN", "program": "dft", "energy_above_hull_meV_per_atom": 106, "magnetic_order": "none"}, "notes_on_the_results": {"notes": ["By Löwdin's projections, Cu's d orbitals hold 9.78 electrons, and dxy + dx²−y² − (dxz + dyz)/2 − dz² is −0.01, with z along the axis of Vzz. These counts move charge from anions to cations, so they compare only between sites with like neighbours, and to about 0.03 electron. A positive imbalance makes Vzz more positive, but uneven p orbitals, which aren't counted, often outweigh it.", "At Ag, Zn and Ga, a coarser mesh of k-points may change the gradient by up to a quarter, or by 0.04 × 10²¹ V/m² where it is small.", "The remaining notes are on the crystal's structure and ground state.", "The crystal's relaxation moved far from the starting structure."]}, "run_times": {"this_property": ["r²SCAN single point with electric field gradients, 2 runs (7 atoms): 19 s (1,920 k-points) and 65 s (4,056 k-points) on 16 vCPUs.", "r²SCAN single point (7 atoms, 864 k-points): 62 s on 4 vCPUs (Intel Xeon).", "Together these used 27 vCPU-minutes."]}}